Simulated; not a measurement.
{"formula": "Ca3LaAl8", "space_group": "R3m", "property": "plasma frequency and Fermi velocity", "method": {"name": "r²SCAN", "program": "The DFT code and BoltzTraP2 26.3.1", "known_error": "In our tests on 28 metals, its plasma frequencies missed the measured ones by 13% in the median and were mostly too high, most of all in the magnets Fe and FeSn, at 1.7 and 2.6 times the measured."}, "notes": ["BoltzTraP2 interpolated the bands from 663 irreducible k-points. The sums over the Fermi surface are at 300 K, without spin–orbit coupling. The plasma frequency is Drude's, unscreened. All electrons are taken to have one mean free path λ, which isn't calculated. Correlations that make electrons heavier are left out."], "values": {"plasma_frequency_eV": 4.17, "rms_fermi_velocity_1e5_m_per_s": 5.96, "resistivity_times_mean_free_path_1e-16_ohm_m2": 17.4, "lowest_plasma_frequency_eV": 3.83, "highest_plasma_frequency_eV": 4.33, "resistivity_times_mean_free_path_along_best_axis_1e-16_ohm_m2": 16.2, "resistivity_times_mean_free_path_along_worst_axis_1e-16_ohm_m2": 20.3}, "structure": {"cell": {"a": 5.673, "c": 27.807}, "sites": [["Ca", "3a", 0, 0, 0], ["Ca", "3a", 0, 0, 0.124], ["Ca", "3a", 0, 0, 0.4984], ["La", "3a", 0, 0, 0.6244], ["Al", "3a", 0, 0, 0.3118], ["Al", "3a", 0, 0, 0.8115], ["Al", "9b", 0.1664, 0.8336, 0.8945], ["Al", "9b", 0.1671, 0.8329, 0.3955]], "relaxed_in": "r²SCAN", "starting_structure": "a calculated one from the Alexandria database"}, "ground_state": {"method": "r²SCAN", "program": "dft", "energy_above_hull_meV_per_atom": 4, "magnetic_order": "none"}, "notes_on_the_results": {"notes": ["The plasma frequency is 4.33 eV in the ab plane and 3.83 along c, with a root mean square of 4.17. On their own k-mesh, these sums have 0.40 states per eV and atom at the Fermi level.", "The resistivity times λ is 16.2 × 10⁻¹⁶ Ω m² in the ab plane and 20.3 along c, with a harmonic mean of 17.4."]}, "run_times": {"this_property": ["r²SCAN single point with band energies (12 atoms, 196 k-points, bands at 35 k-points): 16 s on 4 vCPUs (AMD EPYC).", "r²SCAN single point with band energies, 6 runs (12 atoms, 196 k-points): from 10 s (bands at 98 k-points) to 29 s (bands at 663 k-points) on 16 vCPUs (AMD EPYC), summing to 1.9 min.", "BoltzTraP2, band interpolation and Boltzmann transport, 4 runs (12 atoms, 7 bands): from 6 s (213 irreducible k-points) to 11 s (663 irreducible k-points) on 4 vCPUs (AMD EPYC), summing to 32 s.", "Together these used 34 vCPU-minutes."]}}